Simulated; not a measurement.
{"formula": "SnO", "space_group": "I4/m", "property": "relaxed structure and formation energy", "method": {"name": "r²SCAN+rVV10", "program": "our DFT code", "known_error": "On crystals of molecules or chains in our tests, it missed measured formation enthalpies by 0.07 eV per atom and volumes by 3% on average. Its competing phases and elements may have used any of our builds. Put on one zero, their energies agreed within 0.13 meV per atom in nine of ten, but about one magnetic run in fifty ended in another state."}, "notes": ["A learned potential took the relaxation's first steps, and DFT finished it. No distortion of lower symmetry was looked for, except any that an order of spins or orbitals brings, so the crystal may be unstable against one.", "The values with spin–orbit coupling rest on a further run, with no atom moved. All the others leave it out. In our tests on six compounds, our DFT code and VASP differed by 0.01 eV per atom on average in the coupling's effect on the formation energy.", "The hull is built from a list of measured and predicted phases of these elements, in the same method. Most of those were relaxed by a learned potential and then loosely by DFT, which in a few left the potential's cell as it was.", "The formation energy is relative to grey Sn and O₂ molecules.", "The gap in r²SCAN+rVV10 is typically 20 to 30% too narrow, by our tests."], "caution": "Some of these results are doubtful; see the notes after them.", "values": {"formation_energy_eV_per_atom": -1.303, "energy_above_hull_meV_per_atom": 162, "cohesive_energy_eV_per_atom": 4.46, "band_gap_eV": 1.28, "gap_is_direct": false, "least_direct_gap_eV": 1.48, "density_g_per_cm3": 5.23, "volume_Å3_per_atom": 21.38, "magnetic_order": "none", "formation_energy_with_spin_orbit_eV_per_atom": -1.291, "band_gap_with_spin_orbit_eV": 1.27, "least_direct_gap_with_spin_orbit_eV": 1.48, "dimensions_of_bonding": 1, "is_polar": false, "nearest_neighbours_Å": {"Sn–O": 2.1}, "neighbours": {"Sn": "3 O (1 at 2.10 and 2 at 2.12 Å) [SnO₃ trigonal pyramid]", "O": "3 Sn (1 at 2.10 and 2 at 2.12 Å)"}, "shortest_distances_of_other_pairs_Å": {"Sn–Sn": 3.26}, "lowest_mixture_of_other_formulas": [{"formula": "SnO2", "space_group": "P4_2/mnm", "share_of_atoms": 0.75, "formation_energy_eV_per_atom": -1.953, "structure_is_from": "the Materials Project"}, {"formula": "Sn", "share_of_atoms": 0.25}], "energy_above_that_mixture_meV_per_atom": 162}, "measured": ["Measured on SnO (P4/nmm): band gap 0.7 eV.", "Measured on SnO (P4/nmm): band gap 0.7 eV (indirect, optical absorption).", "Measured on SnO (P4/nmm): cohesive energy 833 kJ/mol (heats of formation).", "Measured on SnO (P4/nmm): cohesive energy 4.3 eV per atom (heat of atomization of crystalline solid).", "Measured on SnO (tetragonal, P4/nmm): density 6.45 g/cm³ (298 K).", "Measured on SnO (P4/nmm): formation enthalpy -281 kJ/mol (298 K).", "Measured on SnO (P4/nmm): formation enthalpy -280.7 kJ/mol (298 K).", "Measured on SnO (tetragonal, P4/nmm): formation enthalpy -286 kJ/mol.", "Measured on SnO (P4/nmm): smallest direct gap 2.27 eV.", "Measured on SnO (P4/nmm): smallest direct gap 2.5 eV.", "Measured on SnO (P4/nmm): volume 17.48 Å³/atom (diffraction).", "Measured on SnO (P4/nmm): volume 17.46 Å³/atom (diffraction)."], "structure": {"cell": {"a": 10.251, "c": 3.256}, "sites": [["Sn", "8h", 0.0548, 0.2678, 0], ["O", "8h", 0.1217, 0.6287, 0]], "relaxed_in": "r²SCAN+rVV10", "before_relaxation": {"source": "a calculated one from the Alexandria database", "space_group": "I4/m", "cell": {"a": 10.734, "c": 3.33}, "sites": [["Sn", "8h", 0.0459, 0.2737, 0], ["O", "8h", 0.1241, 0.623, 0]]}}, "notes_on_the_results": {"notes": ["In a separate calculation of its elastic constants at 0 K, a strain lowered the structure's energy, so it came out mechanically unstable. These values are for it undistorted.", "Through its 3 O, Sn shares corners with 6 Sn (Sn–O–Sn 100 to 130°).", "The strongest bonds, judged by their lengths, form chains, and the shortest contact between those is Sn–O at 3.57 Å.", "Another structure of this formula, a measured one (COD 1100021) in space group P4/nmm, lies 123 meV per atom below the crystal. That structure has a formation energy of −1.426 eV per atom and 17.2 Å³ per atom, and is listed with 4 atoms in its primitive cell. On its own mesh of k-points, that structure's gap is 0.1 eV in r²SCAN+rVV10 (a full calculation, which looks between those k-points, may find it up to 1 eV narrower, or closed).", "No moments survive from a start with parallel spins.", "The band gap is indirect, from a point near k = (0, 0, 0.44) to a point near k = (0.5, 0.17, 0.5). The least direct gap lies at a point near k = (0.08, 0.22, 0.48). Here k is in the reciprocal axes of the conventional cell."]}, "run_times": {"relaxation_and_ground_state": ["The learned potential PET-MAD, first guess at the structure, which DFT may not use (8 atoms): 13 s on 4 vCPUs (AMD EPYC).", "Our DFT code, r²SCAN+rVV10 single point, 2 runs (8 atoms): 6 s (48 k-points) and 11 s (81 k-points, spin-polarised) on 4 vCPUs.", "Our DFT code, r²SCAN+rVV10 relaxation (8 atoms, 81 k-points, 8 steps): 19 s on 4 vCPUs (Intel Xeon).", "Our DFT code, r²SCAN+rVV10 relaxation (8 atoms, 324 k-points, 2 steps): 7 s on 16 vCPUs (AMD EPYC).", "Our DFT code, r²SCAN+rVV10 single point with band energies, 3 runs (8 atoms, 81 k-points): from 7 s (bands at 15 k-points) to 14 s (bands at 69 k-points) on 4 vCPUs (AMD EPYC), summing to 30 s.", "Our DFT code, r²SCAN+rVV10+SOC single point with band energies (8 atoms, 48 k-points, bands at 12 k-points): 6 s on 16 vCPUs (AMD EPYC).", "Together these used 8.7 vCPU-minutes."]}}